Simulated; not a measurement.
{"formula": "Sc0.233Zr0.767N", "space_group": "Fm-3m", "property": "random alloy", "of": {"alloy": "Sc1-xZrxN", "x": 0.767}, "method": {"name": "r²SCAN on a special quasirandom cell of 60 atoms, at 0 K and without the entropy of mixing", "program": "The DFT code (the second only in the runs whose times name it, and in a competing phase), and icet 4.0 for the arrangement", "known_error": "We have no test on such alloys, and in our tests on six alloys of two metals, the mixing energy missed the measured or fitted one by 17 meV per atom on average, and by 48 in Cu–Au."}, "notes": ["Sc and Zr differ by an odd number of valence electrons. The cell has no spin and no defect to compensate that, where a real alloy may trap or compensate its carriers.", "The distances are means over each shared site's 6 nearest atoms.", "The formation energy is relative to hcp Sc (ferromagnetic in r²SCAN, unlike the real metal; the moments lower it by about 40 meV per atom), ω-Zr (lower in r²SCAN than its usual form) and N₂ molecules.", "Our list of phases has no other structure of this formula, so none was compared."], "structure": {"cell": {"a": 4.565}, "sites": [[{"Sc": 0.233, "Zr": 0.767}, "4a", 0, 0, 0], ["N", "4b", 0.5, 0.5, 0.5]], "relaxed_in": "r²SCAN", "starting_structure": "one between the relaxed ScN and ZrN, both begun in the structure of ScN, which is a measured one from the Crystallography Open Database"}, "values": {"mixing_energy_meV_per_atom": -22.9, "interaction_parameter_eV_per_shared_site": -0.256, "formation_energy_eV_per_atom": -2.016, "density_g_per_cm3": 6.6, "volume_Å3_per_atom": 11.89, "volume_above_vegards_law_percent": -0.1, "mean_nearest_neighbour_distances_Å": {"Sc–N": 2.27, "Zr–N": 2.29}}, "ground_state": {"method": "r²SCAN", "program": "dft", "energy_above_hull_meV_per_atom": 8}, "notes_on_the_results": {"notes": ["The cell has no gap in r²SCAN, so HSE06 wasn't run.", "Among measured and predicted phases the hull is of ZrN (P6_3/mmc) and ScZrN2 (P4/mmm), and lies 31 meV per atom below the end members in this structure, from which the mixing energy is taken.", "The mixing energy takes the end members on the cell's own k-points, and would be −23.1 meV per atom with them on their usual meshes. In our tests on small cells of metals, the k-points left errors of up to 4 meV per atom in the mixing energy.", "Neither end member was found to have moments. The cell was relaxed without spin. It was then started from 3 μB on each Zr, all parallel, with its atoms held and on its relaxation's k-points, and the spins died away. No other start was tried.", "The structure is the supercell's average, in ScN's symmetry, and the atoms lie up to 0.03 Å from its sites. A learned potential took the relaxation's first steps, and DFT finished it.", "The ZrN on the hull lies 16 meV per atom below a measured form, which is in space group Fm-3m (COD 1538058)."]}, "run_times": {"this_property": ["r²SCAN single point, 11 runs (2 atoms): from 1 s (7×7×7 k-mesh, spin-polarised) to 8 s (4,500 k-points) on 4 vCPUs, summing to 31 s.", "r²SCAN single point (60 atoms, 150 k-points): 5.9 min on 16 vCPUs (AMD EPYC).", "r²SCAN relaxation, 3 runs (2 atoms, 4 steps): from 2 s (9×9×9 k-mesh) to 7 s (20×20×20 k-mesh) on 4 vCPUs, summing to 14 s.", "r²SCAN relaxation (60 atoms, 4×4×4 k-mesh, 5 steps): 10 min on 16 vCPUs (AMD EPYC).", "r²SCAN single point with band energies, 3 runs (2 atoms): from 1 s (10×10×10 k-mesh, bands at 12 k-points) to 4 s (12×12×12 k-mesh, bands at 256 k-points) on 4 vCPUs (Intel Xeon), summing to 7 s.", "The learned potential PET-MAD, first guess at the structure, which DFT may not use (2 atoms): 12 s on 4 vCPUs (AMD EPYC).", "The learned potential PET-MAD, relaxations of the shaken end members, with the choice of their supercell (60 atoms): 30 s on 4 vCPUs (AMD EPYC).", "icet and the learned potential PET-MAD, search for a special quasirandom structure, and its relaxation to start DFT from (60 atoms): 25 s on 4 vCPUs (AMD EPYC).", "r²SCAN single point (60 atoms, 4×4×4 k-mesh, spin-polarised): 3.2 min on 16 vCPUs (Intel Xeon).", "r²SCAN single point (60 atoms, 4×4×4 k-mesh): 4.3 min on 4 vCPUs (Intel Xeon).", "Together these used 5.6 vCPU-hours.", "Its runs, timed or not, include those on its pure end members."]}}